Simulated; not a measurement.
{"formula": "Ba4HfO6", "space_group": "R-3c", "property": "band gap under pressure", "method": {"name": "r²SCAN, from cells of slightly less and more volume with the shape and atoms relaxed, at 0 K", "program": "dft", "known_error": "In our tests of r²SCAN on nine mostly stiff crystals without moments, the gap's dE/d ln V was on average 1.0 eV from the measured one and its dE/dP 7 meV per GPa, though a soft crystal's error per GPa can be many times that."}, "notes": ["The slopes leave out spin–orbit coupling, which can change them.", "The remaining notes are on the crystal's structure and ground state.", "The gap in r²SCAN is typically 20 to 30% too narrow, by our tests."], "values": {"gap_slope_with_pressure_meV_per_GPa": 20.5, "gap_slope_with_log_volume_eV": -1.7, "least_direct_gap_slope_with_log_volume_eV": -1.7, "hydrostatic_bulk_modulus_GPa": 83.2}, "structure": {"cell": {"a": 10.391, "c": 12.909}, "sites": [["Ba", "6a", 0, 0, 0.25], ["Ba", "18e", 0.3612, 0, 0.25], ["Hf", "6b", 0, 0, 0], ["O", "36f", 0.0229, 0.1762, 0.4043]], "relaxed_in": "r²SCAN", "starting_structure": "a calculated one from the Alexandria database"}, "ground_state": {"method": "r²SCAN", "program": "dft", "energy_above_hull_meV_per_atom": 58, "band_gap_eV": 3.52, "band_gap_with_spin_orbit_eV": 3.51, "magnetic_order": "none"}, "notes_on_the_results": {"notes": ["With 2% less and more volume (steps of 0.02 in ln V), and the shape and atoms relaxed, the pressure changes by +1.74 and −1.59 GPa, which is a bulk modulus of 83.2 GPa. Each 1% of volume changes a by 0.38% and c by 0.25%.", "The r²SCAN gap changes by +33 meV when squeezed and by −35 meV when stretched, so dE/d ln V is −1.70 eV and dE/dP is 20.5 meV per GPa.", "The gap stays direct, so the least direct gap has nearly the same slope."]}, "run_times": {"this_property": ["r²SCAN relaxation in a fixed cell, 5 runs (22 atoms, 108 k-points): from 10 s (1 step) to 19 s (5 steps) on 16 vCPUs (AMD EPYC), summing to 70 s.", "r²SCAN single point with band energies, 3 runs (22 atoms, 3×3×3 k-mesh, bands at 24 k-points): 8 to 9 s each on 16 vCPUs (AMD EPYC), summing to 26 s.", "Together these used 26 vCPU-minutes."]}}